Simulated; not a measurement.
{"defect": "a dangling bond on Si, backed by three O", "passivant": "OH", "place": "5.9 Å into the amorphous SiO₂ from interface 1, Si(001) under nitrided SiO₂", "stack": "nitrided SiO₂ on Si(001)", "series": ["one dangling bond's passivants (at H148, a dangling bond on Si, backed by three O) in a stack of nitrided SiO₂ on Si(001), by the passivant", "OH on the dangling bonds in a stack of nitrided SiO₂ on Si(001)"], "model": "The clean cell has 262 atoms and is 12.2 × 12.2 Å in the plane. It repeats 18 Å of Si and 12 Å of amorphous SiO₂, with no vacuum. In the plane the Si has r²SCAN's lattice constant (a = 5.444 Å). The film is one small, fully bonded network of about 2.3 g/cm³, which stands in for the glass. It has six N atoms near interface 1 and three near interface 2, but its band edges and permittivity are taken as the pure oxide's. The channel's atoms with one, two and three bonds to O or N number 4, 4 and 2 at interface 1, and 4, 6 and 1 at interface 2. The cell is one of 48 networks that were annealed by switching bonds under a model of springs, with five H atoms on chosen sorts of site. The learned potential PET-MAD relaxed the lowest, and r²SCAN chose among eight for a low energy, a clean gap, a small field in the channel and a usual density. The cell was aged until 47 anneals and pushes with PET-MAD proposed nothing that r²SCAN put 0.01 eV lower. r²SCAN then relaxed its atoms and its period. A real interface has many local structures, and this is only one.", "method": "Plane-wave PAW DFT in our DFT code, with waves that fade out about a cutoff of 510 eV and end at 561, the one k-point (¼, ¼, ¼) and 0.01 eV of Gaussian smearing. The meta-GGA r²SCAN and the screened hybrid HSE06 each relaxed all the atoms, at a fixed lattice. The learned potential PET-MAD, which knows no charge, relaxed 11 starts of the bare defect and 50 with the passivant, and proposed their forms. Rough neutral single points, and then the relaxed states' orbitals, suggested which charges could be stable with the Fermi level between about -1.6 and 2.7 eV on HSE06's scale below. No charge past ±4 was tried, nor past ±2 in a cell that differs from the clean one only by an O atom or an added H. r²SCAN relaxed the likeliest forms, and any that were built by rule, with the charge +1, 0 or −1 when bare and 0 with the passivant. In each charge that the passivated one held, it also relaxed any new form among the lowest two that another learned potential found from those forms and 32 or more distortions. For the passivated defect that search had two rounds, whose starts and forms are counted together, repeats included. The second had more and other distortions, and handed up to twice as many forms to r²SCAN. HSE06 relaxed the lowest of them, and further starts. Each charge's lowest state was then solved again with a free spin and a search for lower electronic states. A charge counts only if it stays at the defect, and its periodic images are removed by this study's own solution of Komsa and Pasquarello's model for layered dielectrics. The single points are only of the charges that HSE06 holds. So small a cell can't show a shallow level. A layer's band edges are calculated apart, in the same functional on a k-mesh, and lined up by the potential at its inner atoms. They are the bulk material's, and lack a thin layer's confinement, though a monolayer's are those of the lone sheet. A crystal's have r²SCAN's shift from spin–orbit coupling, which nothing else has, and a glass's lie in the tails of its bands. No energy has vibrations or temperature.", "known_errors": "Against 10 measured activation energies of H₂'s reaction with dangling bonds and of the H's loss, with zero-point terms, HSE06 was 0.35 eV off on average (16% of their size). That missed our marks, but beat predicting no change between like cases. The others' mean misses were: HISS 0.36 eV (17%), r²SCAN 0.39 eV (18%). At the Si and Ge of a channel, its barriers counted from H₂ in the gas were on average 0.33 eV too low (21%), and its energies to free an H atom 0.48 eV too high (18%). Some of the measured barriers count from H₂ dissolved in the oxide, which could move that first error by 0.1 eV (6%) either way. Those are all in Si, SiGe, SiC or SiO₂, and no other material's, passivant's or step's energy was checked. r²SCAN's anharmonic X–H stretches were on average 2.6% from 12 measured ones, some of them on free surfaces. That failed our check, as it did no better between like cases than predicting no change. Against 10 measured levels of dangling bonds at Si and SiC under SiO₂, HSE06 was 0.58 eV off on average (28% of the gap). That failed our check, as it did no better between like cases than predicting no change. On Si its +1/0 levels were on average 0.31 eV too low (28%), and its 0/−1 levels 0.13 eV too high (12%). On SiC those of a C adatom over a second-layer C, which may not be the measured centre, were 2.01 eV too high (62%). Against 46 measured levels of main-group defects in bulk crystals, placed in the middle of such stacks' channels, HSE06 gave a value for 43, and was 0.13 eV off on average (7% of the gap). That missed our marks, but beat predicting no change between like cases. Against 24 measured levels of transition metals placed likewise, HSE06 was 0.18 eV off on average (13% of the gap). That passed our check. Against 9 measured levels in insulators, which are less surely assigned, HSE06 gave a value for 7, and was 0.54 eV off on average (8% of the insulator's calculated gap), mostly too low. That missed our marks, but beat predicting no change between like cases. Against 36 measured valence offsets at insulators, HSE06 was 0.73 eV off on average (36% of their size), mostly too low. That missed our marks, but beat predicting no change between like cases. HSE06's isotropic hyperfine couplings were a median of 22% from 9 measured ones. That missed our marks, but beat predicting no change between like cases. A 4×4 k-mesh moved r²SCAN's formation energies of seven defects by up to 0.03 eV (about 1%) in a stack on Si that is 12 Å wide, and a Si vacancy's by 0.18 eV (about 5%) in one of 11 Å. The search for forms had one round unless the method says two, and it can miss a lower one, above all in a glass. After one round, a harder search put some charge over 0.1 eV lower in r²SCAN in 18 of 70 random defects, by 0.55 eV on average (19% of those formation energies) and up to 1.3. After two, a third round did so in 8 of 50 others, by 0.47 eV on average (23% of those formation energies) and up to 1.0. A state with fewer than two unpaired electrons had our DFT code's light search for lower electronic states, and its standard one lowered none of 180 such states. In 139 defects, VASP's r²SCAN levels on the same structures differed by 0.02 eV on average (0.8% of the first layer's HSE06 gap). In 73 cases drawn at random, a wider search from another seed found a passivated form over 0.1 eV lower in r²SCAN for 21, by up to 3.44 eV (74% of its binding energy). In 69 cases, VASP's r²SCAN binding energy on the same structures differed by 0.03 eV on average (0.5%).", "notes": ["The stack was built round an H atom at this site, so a larger passivant may have less room than one that was there as the insulator grew.", "In each charge the search preferred forms in which the passivant stays as a cap on that atom. One with other bonds can be lower.", "Bare: The defect may have further levels in its own layer's wider gap, since a charge whose orbital lies in the bands of Si can't be kept on it here.", "Bare: At a level outside the gap of Si, one of the two charges would in time give its carrier to those bands. It stays at the defect here, since this thin cell's gap is wider or its own atoms hold it.", "With the passivant: No other charge was run, as no form had an orbital at the defect that could take one in that range. This cell can't show a shallow level.", "With the passivant: The defect may have further levels in its own layer's wider gap, since a charge whose orbital lies in the bands of Si can't be kept on it here."], "conventions": "Edges, levels and orbitals count from each functional's own valence edge of Si, where that layer comes nearest to the bare defect. A built-in field makes that edge vary with depth, which moves any energy that changes the charge. A binding energy is what it takes to remove the passivant, and a reaction energy is negative where passivation gives energy off. An energy at an edge or at mid-gap has the Fermi level there in Si, and each defect in its lowest held charge. Atoms keep their numbers in the clean stack, added ones follow those, and z runs across the layers. Each near atom is at its periodic image nearest the defect, so a bond may cross the cell's edge. An IAO charge is an atom's charge in our DFT code's intrinsic atomic orbitals.", "band_edges_eV": {"HSE06": {"Si": {"valence": 0.0, "conduction": 1.13}, "amorphous SiO₂": {"valence": -3.78, "conduction": 3.69}}, "HISS": {"Si": {"valence": 0.0, "conduction": 1.41}, "amorphous SiO₂": {"valence": -4.28, "conduction": 4.26}}, "TASK": {"Si": {"valence": 0.0, "conduction": 1.0}, "amorphous SiO₂": {"valence": -3.59, "conduction": 4.91}}, "r²SCAN": {"Si": {"valence": 0.0, "conduction": 0.76}, "amorphous SiO₂": {"valence": -3.2, "conduction": 3.16}}, "G₀W₀ from HSE06, in the bulk crystal, on HSE06's scale, with no like correction to the defect's levels": {"known_error": "G₀W₀'s edges aren't shown to be better than the hybrids'. It has no vertex terms or vibrations, its gap of Si is 1.41 eV, or 26% over the 1.12 measured at room temperature, and a start from r²SCAN made seven crystals' gaps 6 to 15% narrower.", "Si": {"valence": -0.55, "conduction": 0.86}}}, "binding_energy_eV": {"against a free OH radical": {"with both in charge 0": {"HSE06": 5.54, "HISS": 5.69, "r²SCAN": 5.65}, "at the valence edge": {"HSE06": 5.36, "HISS": 5.31, "r²SCAN": 5.65}, "at mid-gap": {"HSE06": 5.54, "HISS": 5.69, "r²SCAN": 5.65}, "at the conduction edge": {"HSE06": 5.54, "HISS": 5.69, "r²SCAN": 5.65}}}, "reaction_energy_at_mid-gap_eV": {"exchanging atoms with O₂ molecules and H₂ molecules": {"HSE06": -5.15, "HISS": -5.46, "r²SCAN": -5.2}, "from H₂O, giving off 1/2 H₂": {"HSE06": -2.53, "HISS": -2.71, "r²SCAN": -2.72}}, "effect on the gap of Si": {"bare, it has a deep level in the gap; with the passivant, it is neutral across the gap": ["HSE06", "HISS"], "bare, it is neutral across the gap; with the passivant, it is neutral across the gap": ["r²SCAN"]}, "lowest_held_charges_as_the_Fermi_level_rises_through_that_gap": {"bare": {"HSE06": ["+1", "0"], "HISS": ["+1", "0"], "TASK": ["0"], "r²SCAN": ["0"]}, "passivated": {"HSE06": ["0"], "HISS": ["0"], "r²SCAN": ["0"]}}, "charge_transition_levels_eV": {"bare": {"+1/0": {"HSE06": 0.18, "HISS": 0.38, "TASK": -0.12, "r²SCAN": -0.2}, "0/−1": {"HSE06": 1.85, "HISS": 2.24, "TASK": 1.85, "r²SCAN": 1.53}}, "passivated": "No deep level was found."}, "agreement_of_the_functionals": {"spread_of_the_binding_energy_at_mid-gap": "0.15 eV, or 3% of HSE06's binding energy", "all_give_the_reaction_with_the_elements_one_sign": true, "all_give_one_effect_on_the_gap": false}, "bare_at_mid-gap_in_HSE06": [{"charge": "0", "net_spin_moment_mu_B": 1, "atoms": [{"atom": "Si147", "bonds_angstrom": {"O196": 1.635, "O199": 1.637, "O206": 1.639}, "bond_angles_degrees": [102.9, 113.1, 113.6], "iao_charge": 1.37, "iao_charge_in_the_clean_stack": 1.58}], "largest_move_of_a_host_atom_angstrom": {"within 5 Å": 0.06, "beyond": 0.05}, "hirshfeld_spins": {"Si147": 0.62}, "hyperfine_couplings_MHz": [{"atom": "Si147", "isotope": "Si-29", "isotropic": -1101.6, "principal_values": [-1214.5, -1045.4, -1044.9]}, {"atom": "O206", "isotope": "O-17", "isotropic": -75.4, "principal_values": [-101.0, -63.3, -61.8]}, {"atom": "O196", "isotope": "O-17", "isotropic": -61.9, "principal_values": [-85.7, -50.5, -49.5]}, {"atom": "O199", "isotope": "O-17", "isotropic": -51.9, "principal_values": [-76.5, -40.1, -39.1]}], "localised_orbitals": [{"eV": -0.68, "spin": "up", "filling": 1.0, "share_on_the_near_atoms": 0.95, "largest_shares": {"Si147": 0.57, "O206": 0.1, "O196": 0.09, "O199": 0.09}}], "included_correction_for_periodic_images_eV": 0.0}], "passivated_in_HSE06": [{"charge": "0", "net_spin_moment_mu_B": 0, "atoms": [{"atom": "O263", "bonds_angstrom": {"H264": 0.962, "Si147": 1.606}, "bond_angles_degrees": [123.3], "iao_charge": -0.86}, {"atom": "H264", "bonds_angstrom": {"O263": 0.962}, "iao_charge": 0.39}, {"atom": "Si147", "bonds_angstrom": {"O263": 1.606, "O196": 1.622, "O199": 1.626, "O206": 1.626}, "bond_angles_degrees": [101.7, 103.8, 109.3, 112.3, 114.2, 115.7], "iao_charge": 1.83, "iao_charge_in_the_clean_stack": 1.58}], "new_bonds_angstrom": {"Si147–O263": 1.61, "O263–H264": 0.96}, "largest_move_of_a_host_atom_angstrom": {"within 5 Å": 0.33, "beyond": 0.09}, "included_correction_for_periodic_images_eV": 0.0, "near_atoms_angstrom": {"O263": [0.23, 0.14, 0.36], "H264": [0.63, -0.73, 0.37], "Si147": [-0.86, 0.59, -0.73], "O199": [-0.17, 0.57, -2.21], "O196": [-2.08, -0.46, -0.86], "O206": [-1.29, 2.06, -0.18], "O211": [0.81, -2.6, 0.5], "O190": [1.99, -0.45, 2.14], "O249": [-0.31, 0.5, 3.09], "O248": [2.47, 0.79, -1.83], "Si176": [1.18, 1.35, -2.63], "O238": [-0.8, -2.02, 2.47], "O227": [0.98, -2.34, -2.15], "Si183": [-0.57, -3.04, 1.27], "Si159": [-2.49, -2.02, -1.0], "Si161": [1.29, 0.69, 3.03], "Si156": [-0.85, 3.32, 0.75], "O200": [0.96, 2.83, -1.98], "Si182": [1.46, -3.2, -0.87], "O203": [1.75, 2.08, 2.41], "Si178": [3.52, -0.5, 1.67]}}], "hydrogen's_vibrations_in_r²SCAN": {"charge": "0", "stretches_with_only_that_bond's_atoms_moving_per_cm": [{"bond": "O263–H264", "length_angstrom": 0.965, "with_H": {"harmonic": 3694, "anharmonic_fundamental": 3475}, "with_D": {"harmonic": 2690, "anharmonic_fundamental": 2574}}]}, "higher_forms_with_the_passivant": {"charge 0": {"r²SCAN": [{"eV_higher": 0.06, "net_spin_moment_mu_B": 0, "new_bonds_angstrom": {"Si147–O263": 1.6, "O263–H264": 0.97}}]}}, "run_times": ["r²SCAN relaxation in our DFT code, 10 runs (261 to 263 atoms): 54 to 347 s each on 16 vCPUs (AMD EPYC, Intel Xeon).", "search of the defect's forms with the learned potential PET-MAD, 3 runs (261 to 263 atoms): 213 to 612 s each on 16 vCPUs (AMD EPYC).", "r²SCAN single point with a search for lower states in our DFT code, 5 runs (261 to 263 atoms): 105 to 1,019 s each on 16 vCPUs (AMD EPYC, Intel Xeon).", "r²SCAN rough single points on the proposed forms in our DFT code, 2 runs (261 to 263 atoms): 116 to 262 s each on 16 vCPUs (AMD EPYC, Intel Xeon).", "HSE06 relaxation in our DFT code, 4 runs (261 to 262 atoms): 18 to 27 s each on one H200.", "HSE06 single point with a search for lower states in our DFT code, 4 runs (261 to 262 atoms): 33 to 48 s each on one H200.", "HISS single point with a search for lower states in our DFT code, 4 runs (261 to 262 atoms): 49 to 62 s each on one H200.", "TASK single point with a search for lower states in our DFT code, 4 runs (261 to 262 atoms): 126 to 253 s each on 16 vCPUs (AMD EPYC).", "relaxations with a learned potential, and not DFT, 2 runs (263 atoms): 7 to 11 s each on one shared H100.", "HSE06 relaxation in our DFT code (263 atoms): 333 s on 16 vCPUs (AMD EPYC).", "HSE06 single point with a search for lower states in our DFT code (263 atoms): 1,051 s on 32 vCPUs (Intel Xeon).", "HISS single point with a search for lower states in our DFT code (263 atoms): 50 s on one H100.", "r²SCAN displacements of hydrogen in our DFT code (263 atoms): 356 s on 16 vCPUs (Intel Xeon 6975P-C)."]}